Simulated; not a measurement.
{"formula": "Zn2SnSiAs4", "space_group": "I-42m", "property": "Seebeck coefficient against doping and temperature", "of": {"carriers": "holes"}, "method": {"name": "Boltzmann equation at a constant relaxation time, on HSE06's bands with spin–orbit coupling, as our own script fitted them to its levels and r²SCAN's", "program": "The DFT code and BoltzTraP2 26.3.1", "known_error": "In our tests on 16 doped crystals with gaps under 1 eV in r²SCAN, it missed 66 measured coefficients by 20 μV/K in the median, and nine in ten by under 70."}, "notes": ["BoltzTraP2 interpolated the bands from 224 k-points that symmetry leaves distinct, and misses further points near the edges by about 1 meV.", "Each mass is that of one parabolic band with as many holes and the same conductivity or Seebeck coefficient. Those are of the holes alone, and count the undoped crystal's own among them.", "The values without an axis are for grains of all orientations side by side.", "While one sign of carrier conducts, the coefficient depends on how the relaxation time changes with energy, and not on its length. The second set of values has scattering in proportion to the density of states, which in doped crystals missed measurements by more, nearly always falling short, and sometimes had the wrong sign.", "Doping only moves the Fermi level in the static crystal's bands, which is crude at 10²¹ per cm³. Phonon drag and polarons are left out, and whether the crystal can be so doped or so heated isn't calculated."], "caution": "Some of these results are doubtful; see the notes after them.", "values": {"net_doping_per_cm3": [1e+18, 1e+19, 1e+20, 1e+21], "seebeck_coefficient_microvolt_per_K": {"300 K": [378, 217, 105, 39], "600 K": [539, 350, 185, 78], "900 K": [277, 424, 248, 113]}, "seebeck_coefficient_with_scattering_by_density_of_states_microvolt_per_K": {"300 K": [240, 87, 48, 16], "600 K": [392, 211, 93, 29], "900 K": [-31, 283, 140, 45]}, "seebeck_coefficient_by_axis_microvolt_per_K": {"a": {"300 K": [369, 211, 105, 39], "600 K": [536, 347, 184, 79], "900 K": [247, 422, 247, 115]}, "c": {"300 K": [404, 231, 104, 40], "600 K": [548, 356, 187, 76], "900 K": [358, 429, 249, 109]}}, "conductivity_over_relaxation_time_1e18_per_ohm_m_s": {"300 K": [0.079, 0.7, 6.1, 54], "600 K": [0.064, 0.63, 6.0, 54], "900 K": [0.095, 0.6, 5.8, 53]}, "conductivity_over_relaxation_time_by_axis_1e18_per_ohm_m_s": {"a": {"300 K": [0.088, 0.76, 6.5, 56], "600 K": [0.069, 0.67, 6.3, 56], "900 K": [0.1, 0.63, 6.1, 55]}, "c": {"300 K": [0.06, 0.58, 5.4, 50], "600 K": [0.055, 0.55, 5.3, 50], "900 K": [0.078, 0.53, 5.2, 48]}}, "undoped_seebeck_coefficient_microvolt_per_K": {"600 K": -299, "900 K": -202}, "undoped_seebeck_coefficient_with_scattering_by_density_of_states_microvolt_per_K": {"600 K": -445, "900 K": -350}, "undoped_seebeck_coefficient_by_axis_microvolt_per_K": {"a": {"600 K": -330, "900 K": -234}, "c": {"600 K": -204, "900 K": -99}}, "undoped_conductivity_over_relaxation_time_1e18_per_ohm_m_s": {"600 K": 0.0047, "900 K": 0.092}, "undoped_conductivity_over_relaxation_time_by_axis_1e18_per_ohm_m_s": {"a": {"600 K": 0.0053, "900 K": 0.11}, "c": {"600 K": 0.0034, "900 K": 0.066}}, "undoped_carriers_of_each_sign_per_cm3": {"600 K": 2.1e+16, "900 K": 4.5e+17}, "fermi_level_below_the_valence_band_top_eV": {"300 K": [-0.03, 0.03, 0.14, 0.4], "600 K": [-0.16, -0.04, 0.11, 0.39], "900 K": [-0.3, -0.13, 0.07, 0.37]}, "conductivity_mass_in_electron_masses": {"300 K": [0.36, 0.4, 0.46, 0.52], "600 K": [0.44, 0.45, 0.47, 0.52], "900 K": [0.47, 0.47, 0.49, 0.53]}, "seebeck_mass_in_electron_masses": {"300 K": [0.41, 0.51, 0.82, 1.3], "600 K": [0.72, 0.76, 0.91, 1.4], "900 K": [0.93, 0.95, 1.0, 1.4]}, "highest_power_factor_over_relaxation_time_1e10_W_per_m_K2_s": {"300 K": 8.5, "600 K": 33, "900 K": 68}, "doping_at_that_power_factor_per_cm3": {"300 K": 1e+21, "600 K": 1e+21, "900 K": 1e+21}, "seebeck_coefficient_at_that_power_factor_microvolt_per_K": {"300 K": 39, "600 K": 78, "900 K": 113}, "with_a_coefficient_of_at_least_100_microvolt_per_K": {"highest_power_factor_over_relaxation_time_1e10_W_per_m_K2_s": {"300 K": 6.9, "600 K": 29}, "doping_at_that_power_factor_per_cm3": {"300 K": 1e+20, "600 K": 5e+20}, "seebeck_coefficient_at_that_power_factor_microvolt_per_K": {"300 K": 100, "600 K": 100}}, "gap_of_these_bands_eV": 0.69}, "structure": {"cell": {"a": 5.702, "c": 11.432}, "sites": [["Zn", "4d", 0, 0.5, 0.25], ["Sn", "2a", 0, 0, 0], ["Si", "2b", 0, 0, 0.5], ["As", "8i", 0.2297, 0.2297, 0.3697]], "relaxed_in": "r²SCAN", "starting_structure": "a calculated one from the Alexandria database"}, "ground_state": {"method": "r²SCAN", "program": "dft", "energy_above_hull_meV_per_atom": 15, "magnetic_order": "none"}, "notes_on_the_results": {"notes": ["The bands are r²SCAN's, corrected by a fit to HSE06's own levels at 51 k-points. Near the edges the fit misses a point that is left out of it by about 3 meV, on average.", "The bands have a gap of 0.69 eV, against a gap of 0.30 eV in r²SCAN with spin–orbit coupling. HSE06 was made self-consistent on a thin k-mesh, which can widen a narrow gap by about 0.05 eV.", "Within 0.3 eV of their top, the valence bands have maxima at Γ (one valley) and at Γ (one valley, 0.10 eV lower).", "The undoped crystal's own electrons and holes change the coefficient by 10 μV/K or more up to 10¹⁸ per cm³ at 900 K, and the second set's often at heavier doping and lower temperature too. Those values hang on the gap, and on giving electrons and holes the same relaxation time.", "The undoped values hang on the gap, and the coefficient above all on the assumption that electrons and holes have the same relaxation time. At 600 K they hold only for a perfect crystal, since a real one's defects can outnumber so few carriers. At 300 K the gap is too wide for the sums to give them.", "The highest power factor is sought among the dopings of 10¹⁷ to 10²¹ per cm³ that give the coefficient the carriers' own sign, and leave the Fermi level within 0.5 eV of the gap. At 300, 600 and 900 K it is still rising at one of those limits. At 300 and 600 K its coefficient is under 100 μV/K in size, so the carriers' own conduction of heat would leave a poor thermoelectric.", "The remaining notes are on the crystal's structure and ground state.", "In r²SCAN, a gap as narrow as this crystal's is often half the real one, or less."]}, "run_times": {"this_property": ["r²SCAN+SOC single point with band energies, 4 runs (8 atoms, 5×5×5 k-mesh): from 14 s (bands at 27 k-points) to 31 s (bands at 99 k-points) on 16 vCPUs (AMD EPYC), summing to 89 s.", "r²SCAN+SOC single point with band energies, 3 runs (8 atoms, 5×5×5 k-mesh): from 21 s to 23 s (both of those: bands at 4 k-points) on 4 vCPUs (AMD EPYC), summing to 67 s.", "Gaussian-process model of a hybrid's correction to the bands, 3 runs: 1 to 2 s each on 4 vCPUs (AMD EPYC), summing to 4 s.", "HSE06+SOC single point with band energies, 2 runs (8 atoms, 16 k-points, light settings): 1.9 min (bands at 20 k-points) and 2.4 min (bands at 26 k-points) on 16 vCPUs (AMD EPYC).", "BoltzTraP2, band interpolation and Boltzmann transport (8 atoms, 14 bands, 224 irreducible k-points): 10 s on 4 vCPUs (AMD EPYC).", "BoltzTraP2, band interpolation and search for valleys (8 atoms, 14 bands, 224 irreducible k-points): 7 s on 4 vCPUs (AMD EPYC).", "Together these used 98 vCPU-minutes."]}}